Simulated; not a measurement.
{"formula": "Ge3N4", "space_group": "P6_3/m", "property": "relaxed structure and ground state", "method": {"name": "PBEsol", "program": "dft", "in_general": "The crystal is relaxed with density functional theory in a plane-wave PAW code, using PBEsol, a GGA functional, with spin. DFT starts from a learned potential's guess (PET-MAD or PET-OMat) where that lies near the starting structure, and from the starting structure too where the guess goes far. A few collinear magnetic orders are tried wherever a moment survives, and the relaxation keeps the starting symmetry unless such an order lowers it. All this is at 0 K, for perfectly ordered crystals, without zero-point energy, spin–orbit coupling, a Hubbard U or long-range dispersion forces."}, "values": {"volume_Å3_per_atom": 12.39, "density_g_per_cm3": 5.25, "formation_energy_eV_per_atom": -0.156, "band_gap_eV": 2.09, "least_direct_gap_eV": 2.09, "magnetic_order": "none"}, "structure": {"cell": {"a": 8.057, "c": 3.084}, "sites": [["Ge", "6h", 0.1695, 0.4066, 0.25], ["N", "2c", "1/3", "2/3", 0.25], ["N", "6h", 0.3304, 0.3046, 0.25]], "relaxed_in": "PBEsol", "starting_structure": "a calculated one from the Materials Project", "before_relaxation": {"space_group": "P6_3/m", "cell": {"a": 8.051, "c": 3.084}, "sites": [["Ge", "6h", 0.1709, 0.4063, 0.25], ["N", "2c", "1/3", "2/3", 0.25], ["N", "6h", 0.3304, 0.3031, 0.25]]}}, "notes_on_the_results": {"notes": ["Relaxed Ge₃N₄: space group P6_3/m, 14 atoms in the primitive cell, 12.39 Å³ per atom, 5.25 g/cm³", "Neighbours: Ge has 4 N (1 at 1.83, 2 at 1.84 and 1 at 1.85 Å) [GeN₄ tetrahedron, angles 104 to 114°]. N1 has 3 Ge at 1.83 Å. N2 has 3 Ge (2 at 1.84 and 1 at 1.85 Å). The shortest Ge–Ge distance is 3.08 Å.", "Formation energy: −0.156 eV per atom, from Ge (space group Fd-3m) and N₂ molecules.", "Magnetism: no moments survive from a start with parallel spins.", "Band gap (PBEsol): 2.09 eV, direct, at Γ."]}, "run_times": {"this_calculation": ["PBEsol single point, 2 runs (14 atoms): 6 s (72 k-points, spin-polarised) and 6 s (300 k-points) on 4 vCPUs (AMD EPYC).", "PBEsol relaxation (14 atoms, 72 k-points, 5 steps): 16 s on 4 vCPUs (AMD EPYC).", "PBEsol single point with band energies, 2 runs (14 atoms, 72 k-points): 4 s (bands at 3 k-points) and 8 s (bands at 67 k-points) on 4 vCPUs (AMD EPYC).", "Together these used 2.7 vCPU-minutes."]}}